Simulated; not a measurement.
{"formula": "RbC4O3SF9", "space_group": "P2_1/c", "property": "band gap", "method": {"name": "HSE06, without phonons or spin–orbit coupling, but for the values that name the coupling", "program": "dft"}, "notes": ["Coordinates of k are in the reciprocal axes of the conventional cell."], "values": {"band_gap_eV": 7.58, "gap_type": "indirect, but nearly direct", "valence_top_at": "zone-boundary point k = (0.5, 0, 0)", "conduction_bottom_at": "zone-boundary point k = (0, 0.5, 0)", "least_direct_gap_eV": 7.61, "least_direct_gap_at": "zone-boundary point k = (0.5, 0, 0)", "band_gap_with_spin_orbit_eV": 7.58}, "structure": {"cell": {"a": 4.917, "b": 5.778, "c": 32.759, "beta": 94.52}, "sites": [["Rb", "4e", 0.0822, 0.4619, 0.2122], ["C", "4e", 0.302, 0.2111, 0.5398], ["C", "4e", 0.296, 0.0752, 0.0685], ["C", "4e", 0.3901, 0.1287, 0.114], ["C", "4e", 0.4687, 0.5894, 0.6399], ["O", "4e", 0.1848, 0.5388, 0.7042], ["O", "4e", 0.3852, 0.248, 0.7878], ["O", "4e", 0.3871, 0.6746, 0.2965], ["S", "4e", 0.4714, 0.5435, 0.6961], ["F", "4e", 0.0387, 0.5043, 0.5666], ["F", "4e", 0.178, 0.0315, 0.5559], ["F", "4e", 0.1714, 0.2365, 0.0039], ["F", "4e", 0.1823, 0.2388, 0.1306], ["F", "4e", 0.2887, 0.7614, 0.6298], ["F", "4e", 0.282, 0.1601, 0.8688], ["F", "4e", 0.3938, 0.7278, 0.8847], ["F", "4e", 0.4417, 0.6534, 0.9662], ["F", "4e", 0.4591, 0.5877, 0.5541]], "relaxed_in": "r²SCAN+rVV10", "starting_structure": "a measured one from the Crystallography Open Database"}, "ground_state": {"method": "r²SCAN+rVV10", "program": "dft", "energy_above_hull_meV_per_atom": 146, "band_gap_eV": 6.28, "magnetic_order": "none"}, "notes_on_the_results": {"notes": ["Spin–orbit coupling doesn't change the gap in r²SCAN on this structure, and so is taken not to change HSE06's.", "The remaining notes are on the crystal's structure and ground state.", "Its volume ends 5% smaller than in the measured structure from which it began. The calculation leaves out thermal and zero-point expansion."], "on_the_method": {"known_error": "In our tests on 19 crystals other than halides to which it gave over 6 eV, HSE06 missed the measured gap, mostly an edge of absorption, by 0.65 eV on average, and was usually too narrow."}}, "run_times": {"this_property": ["HSE06 single point with band energies (72 atoms, 12 k-points, bands at 7 k-points): 1.8 min on 32 vCPUs (Intel Xeon).", "r²SCAN single point, 2 runs (72 atoms): 19 s (18 k-points) and 37 s (48 k-points) on 16 vCPUs (Intel Xeon).", "r²SCAN single point with band energies, 3 runs (72 atoms, 18 k-points): from 16 s (bands at 19 k-points) to 29 s (bands at 32 k-points) on 16 vCPUs (AMD EPYC), summing to 70 s.", "r²SCAN+SOC single point with band energies (72 atoms, 18 k-points, with a search for the band edges over many further k-points): 96 s on 16 vCPUs (Intel Xeon).", "Together these used 2.0 vCPU-hours.", "Of these, the runs added for a study of the band edges with spin–orbit coupling (methods run: r²SCAN, r²SCAN+SOC) used 59 vCPU-minutes.", "A calculation may also rest on runs that weren't added for it."]}}